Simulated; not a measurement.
{"formula": "Cs2SrNb2O7", "space_group": "C2/m", "property": "refractive index and optical absorption", "method": {"name": "r²SCAN by independent particles, moved to HSE06's gap, without excitons, local fields, phonons or spin–orbit coupling", "program": "dft", "known_error": "In our tests on 54 crystals with direct gaps over 1.2 eV, it missed the refractive index measured below the gap by 3% on average, while Abbe numbers were about a quarter too high, and absorption near the edge was often only half the measured."}, "notes": ["The onsets share the error of HSE06's gap. In our tests on 25 oxides of early transition metals to which it gave 2 to 4 eV, HSE06 missed the measured gap, mostly an edge of absorption, by 0.4 eV on average, and was usually too wide.", "The remaining notes are on the crystal's structure and ground state.", "The gap in r²SCAN is typically 20 to 30% too narrow, by our tests."], "values": {"refractive_index_at_long_wavelengths": 2.04, "electronic_permittivity": 4.17, "refractive_index_at_589_nm": 2.1, "refractive_index_at_589_nm_by_polarisation": {"nearly perpendicular to the bc plane": 2.07, "along b": 2.09, "at 3° from c": 2.14}, "birefringence_at_long_wavelengths": 0.071, "birefringence_at_589_nm": 0.074, "abbe_number": 25, "onset_of_direct_absorption_at_1_per_μm_eV": 4.27, "onset_above_band_gap_eV": 1.16, "onset_of_direct_absorption_at_10_per_μm_eV": 4.6, "direct_absorption_at_589_nm_per_μm": 0, "efficiency_of_an_ideal_solar_cell_0.5_μm_thick_by_direct_absorption_percent": 0.0}, "structure": {"cell": {"a": 5.715, "b": 5.71, "c": 12.297, "beta": 103.19}, "sites": [["Cs", "4i", 0.1918, 0, 0.3804], ["Sr", "2a", 0, 0, 0], ["Nb", "4i", 0.4019, 0, 0.8266], ["O", "2b", 0, 0.5, 0], ["O", "4i", 0.3389, 0, 0.6725], ["O", "8j", 0.1748, 0.2503, 0.8417]], "relaxed_in": "r²SCAN", "starting_structure": "a calculated one from the Alexandria database"}, "ground_state": {"method": "r²SCAN", "program": "dft", "energy_above_hull_meV_per_atom": 0, "magnetic_order": "none"}, "notes_on_the_results": {"notes": ["Every transition is moved up by 0.98 eV, which makes the least direct gap 3.73 eV, as in HSE06. The band gap in HSE06 is 3.11 eV, and without phonons nothing is absorbed between the two.", "The transition across r²SCAN's least direct gap, at Γ, is weak: its Kane energy 2|p|²/m is 0.03 eV, as a mean over polarisations. That is summed over the 2 transitions within about 0.03 eV of the lowest. The first transition at that point whose mean Kane energy is 1 eV or more lies 0.56 eV higher.", "Direct absorption that is under 1 per μm, but can still matter in a thick piece, begins at the least direct gap of 3.73 eV.", "Some polarisation reaches 1 per μm at 4.25 eV, and at 4.98 eV all of them do, a spread of 0.73 eV. The first polarisation lies along b and the last nearly perpendicular to the ab plane, 90° apart.", "Up to 11 eV, the mean ε₂, smoothed by 0.1 eV, has peaks of 6.2 at 6.5 eV and 4.4 at 10.0 eV.", "Sunlight (AM1.5G) offers 1.3 mA/cm² above the band gap of 3.11 eV, of which a film 500 nm thick on a mirror, with no reflection at its front, absorbs 0.0 by direct transitions. With only the radiative loss of a perfect absorber with that gap, a film's efficiency would be 0.0%. With so indirect a gap a real film also absorbs with a phonon's help, as silicon does, and could be far more efficient."]}, "run_times": {"this_property": ["HSE06 single point with band energies (12 atoms, 48 k-points, bands at 3 k-points): 23 s on 16 vCPUs (Intel Xeon).", "r²SCAN single point with independent-particle optics (12 atoms, 98 k-points, 104 bands, k·p interpolation between the k-points): 95 s on 4 vCPUs (Intel Xeon).", "r²SCAN single point with independent-particle optics (12 atoms, 98 k-points, 1 k-point for the optics, 36 empty bands): 31 s on 4 vCPUs (Intel Xeon).", "Together these used 15 vCPU-minutes."]}}